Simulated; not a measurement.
{"formula": "Pt2Ag3Au2", "space_group": "C2/m", "property": "optical response and colour of a metal", "method": {"name": "r²SCAN", "program": "dft", "known_error": "In our tests on 21 metals, its reflectance near 633 nm missed the measured one by 4 percentage points in the median, but by 19 to 28 in copper, TiN and AuAl₂, and in an earlier test by 38 in VN."}, "notes": ["The spectrum is that of independent particles, without local fields or spin–orbit coupling. The free electrons' damping isn't calculated, but taken as 0.1 eV. The transitions between bands are smeared by 0.1 eV, and their lifetimes, which would smooth peaks and dips, are left out.", "A reflectance is a flat surface's at normal incidence, and the colour is that of its mirror reflection in daylight. They and ε are means over polarisations. The film is free-standing and has that mean ε, and the sunlight is AM1.5G. The sphere is far smaller than the wavelength, and a value for a range is a mean over photon energy.", "r²SCAN puts the filled d bands of Ag and Au too high, so any transitions from them begin too low, in a true metal by some tenths of an eV.", "The lowest plasmon is taken as the first energy at which ε₁ rises through zero with an ε₂ under 2, or under 5 if that zero is sharp. The strongest peak of energy loss can lie far higher. Over 8 eV ε₁ often grazes zero, so the plasmon can be many eV wide, and another zero could have counted. Its energy hasn't been tested against measurement."], "structure": {"cell": {"a": 9.052, "b": 4.098, "c": 6.345, "beta": 97.72}, "sites": [["Pt", "4i", 0.2841, 0, 0.8646], ["Ag", "2a", 0, 0, 0], ["Ag", "4i", 0.1457, 0, 0.4287], ["Au", "4i", 0.4302, 0, 0.2838]], "relaxed_in": "r²SCAN", "starting_structure": "a calculated one from the Alexandria database"}, "values": {"unscreened_plasma_energy_of_free_electrons_eV": 5.41, "least_unscreened_plasma_energy_over_polarisations_eV": 5.02, "polarisation_of_plasmon_and_onset": "in the direction in which the crystal conducts best", "lowest_plasmon_eV": 22.57, "interband_onset_eV": null, "reflectance_percent": {"450 nm": 54, "550 nm": 58, "633 nm": 62, "650 nm": 63}, "permittivity_at_633_nm": {"ε1": -7.9, "ε2": 18}, "interband_ε2": {"0.5 eV": 78, "0.75 eV": 39, "1 eV": 27, "1.25 eV": 22, "1.5 eV": 22, "2 eV": 17, "3 eV": 11, "5 eV": 4.8}, "plasmonic_quality_−ε1/ε2_at_633_nm": 0.45, "colour_CIELAB": {"L*": 81, "a*": 1, "b*": 4, "C*": 5}, "sunlight_absorbed_by_an_opaque_piece_percent": 34, "daylight_through_a_10_nm_film_percent": 27, "width_of_hyperbolic_range_eV": 0.0, "absorption_of_a_small_sphere_in_water_um2_per_um3": {"400 to 700 nm": 19, "700 to 1350 nm": 5.1}, "mean_interband_ε2_from_800_to_2500_nm": 33}, "ground_state": {"method": "r²SCAN", "program": "dft", "energy_above_hull_meV_per_atom": 50, "magnetic_order": "none"}, "notes_on_the_results": {"notes": ["The free electrons' plasma energy is 5.41 eV (6.1 at 28° from a, 5.0 along b and 5.0 at 20° from c). The plasmon is given for light polarised in the direction in which the crystal conducts best. That polarisation's ε₁ first rises through zero at 6.09 eV, but with an ε₂ of 4.1 that is too damped to count as a plasmon. With such a loss a zero counts only if its width is under a fifth of its energy, and this one's width is more than that energy. The lowest zero that is sharp, or has little loss, is the plasmon at 22.57 eV.", "For light polarised in the direction in which the crystal conducts best, the ε₂ of the transitions between bands is already over 1 at 0.3 eV, the lowest energy that is looked at, so no onset is given. A clear window, in which it stays under 1 just above the plasmon, is looked for only where the plasmon lies under 5 eV.", "The absorption of a small sphere of it in water has no strong, clear peak between 0.5 and 5 eV, but rises to 86 μm² per μm³ by 5 eV. The sphere's plasmon needs ε₁ near −3.5 and a small ε₂.", "From 5.48 eV to 6.21 eV, ε₁ is negative for one polarisation and positive for another. But to count as hyperbolic it has to be larger in size than ε₂ in both, and no such range is 0.05 eV wide. Within that stretch it comes nearest at 5.68 eV, where ε is −0.20 + 4.2i at 35° from a and 0.19 + 4.5i along b."]}, "run_times": {"this_property": ["r²SCAN single point with independent-particle optics (7 atoms, 576 k-points, 113 bands, k·p interpolation between the k-points): 2.3 min on 4 vCPUs (AMD EPYC)."]}}